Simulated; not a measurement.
{"formula": "(NH4)2C4O4", "space_group": "P2_1/c", "property": "band gap", "method": {"name": "HSE06, without phonons or spin–orbit coupling, but for the values that name the coupling", "program": "dft", "known_error": "In our tests on crystals of molecules or rare-gas atoms, HSE06's gap was 2 to 4.6 eV narrower than our G₀W₀'s and 3.8 narrower than one measured band gap, though 0.3 above one edge of absorption."}, "notes": ["Coordinates of k are in the reciprocal axes of the conventional cell."], "structure": {"cell": {"a": 3.546, "b": 7.256, "c": 11.83, "beta": 98.2}, "sites": [["C", "4e", 0.0353, 0.1364, 0.477], ["C", "4e", 0.0555, 0.5425, 0.9202], ["H", "4e", 0.3022, 0.0875, 0.0848], ["H", "4e", 0.336, 0.6729, 0.3243], ["H", "4e", 0.3371, 0.0515, 0.865], ["H", "4e", 0.3586, 0.0177, 0.2235], ["O", "4e", 0.0782, 0.198, 0.9524], ["O", "4e", 0.1216, 0.5976, 0.8245], ["N", "4e", 0.4976, 0.057, 0.1559]], "relaxed_in": "r²SCAN+rVV10", "starting_structure": "a calculated one from the Materials Cloud three-dimensional crystals database, as copied in the data set Massive Atomic Diversity"}, "values": {"band_gap_eV": 4.19, "gap_type": "indirect", "valence_top_at": "Γ", "conduction_bottom_at": "zone-boundary point k = (0.5, 0.5, −0.5)", "least_direct_gap_eV": 4.31, "least_direct_gap_at": "Γ", "band_gap_with_spin_orbit_eV": 4.19}, "ground_state": {"method": "r²SCAN+rVV10", "program": "dft", "energy_above_hull_meV_per_atom": 160, "band_gap_eV": 3.19, "magnetic_order": "none"}, "notes_on_the_results": {"notes": ["Spin–orbit coupling doesn't change the gap in r²SCAN on this structure, and so is taken not to change HSE06's."]}, "run_times": {"this_property": ["HSE06 single point with band energies (36 atoms, 24 k-points, bands at 6 k-points): 23 s on 16 vCPUs (Intel Xeon).", "r²SCAN single point (36 atoms, 36 k-points): 12 s on 4 vCPUs (Intel Xeon).", "r²SCAN single point (36 atoms, 144 k-points): 6 s on 16 vCPUs (AMD EPYC).", "r²SCAN single point with band energies, 3 runs (36 atoms, 36 k-points): from 3 s (bands at 8 k-points) to 13 s (bands at 99 k-points) on 16 vCPUs, summing to 25 s.", "r²SCAN+SOC single point with band energies (36 atoms, 36 k-points, with a search for the band edges over many further k-points): 18 s on 16 vCPUs (Intel Xeon).", "Together these used 20 vCPU-minutes.", "Of these, the runs added for a study of the band edges with spin–orbit coupling (methods run: r²SCAN, r²SCAN+SOC) used 14 vCPU-minutes.", "A calculation may also rest on runs that weren't added for it."]}}